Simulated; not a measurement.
{"formula": "C23H14Br2O", "space_group": "P-1", "property": "spin–orbit splittings at the band edges", "method": {"name": "r²SCAN with spin–orbit coupling", "program": "dft", "known_error": "In our tests on 11 semiconductors with no atom heavier than tellurium, r²SCAN's split-off energies were typically 5% under the measured ones (in Carrier and Wei, arXiv:cond-mat/0403409), while its gaps are usually too narrow, and its spin splittings have had only one test against measurement (Sakano et al., arXiv:1205.3005)."}, "notes": ["The bands, and so the gap, were made self-consistent with spin–orbit coupling, with no atom moved.", "The crystal has an inversion, which with time reversal keeps every level twofold, so no band's spins are split.", "Coordinates of k are in the reciprocal axes of the conventional cell.", "The remaining notes are on the crystal's structure and ground state.", "In a crystal of molecules, the gap in r²SCAN+rVV10 was typically 35 to 45% narrower than by G₀W₀ in our tests."], "structure": {"cell": {"a": 9.903, "b": 10.133, "c": 10.522, "alpha": 108.41, "beta": 97.97, "gamma": 113.71}, "sites": [["C", "2i", -0.0006, 0.1536, 0.1496], ["C", "2i", 0.0324, 0.8304, 0.9753], ["C", "2i", 0.0856, 0.2232, 0.966], ["C", "2i", 0.1507, 0.1928, 0.2183], ["C", "2i", 0.1697, 0.8309, 0.4398], ["C", "2i", 0.1796, 0.1682, 0.3488], ["C", "2i", 0.2362, 0.2651, 0.035], ["C", "2i", 0.2293, 0.576, 0.6651], ["C", "2i", 0.2356, 0.747, 0.3696], ["C", "2i", 0.2469, 0.6046, 0.8062], ["C", "2i", 0.2446, 0.9349, 0.5826], ["C", "2i", 0.2695, 0.2518, 0.1614], ["C", "2i", 0.2813, 0.4792, 0.5861], ["C", "2i", 0.3143, 0.5334, 0.8671], ["C", "2i", 0.3403, 0.2071, 0.4221], ["C", "2i", 0.3507, 0.4081, 0.6463], ["C", "2i", 0.3651, 0.4357, 0.7877], ["C", "2i", 0.378, 0.7605, 0.436], ["C", "2i", 0.3813, 0.9493, 0.6509], ["C", "2i", 0.4066, 0.1233, 0.3514], ["C", "2i", 0.4142, 0.3117, 0.5667], ["C", "2i", 0.4473, 0.6742, 0.367], ["C", "2i", 0.4532, 0.8652, 0.5819], ["H", "2i", 0.0603, 0.2337, 0.8672], ["H", "2i", 0.0916, 0.891, 0.8049], ["H", "2i", 0.0604, 0.8194, 0.3885], ["H", "2i", 0.1496, 0.8609, 0.0283], ["H", "2i", 0.1759, 0.6301, 0.6166], ["H", "2i", 0.1904, 0.9996, 0.636], ["H", "2i", 0.2059, 0.6798, 0.8678], ["H", "2i", 0.2711, 0.462, 0.4774], ["H", "2i", 0.3247, 0.5525, 0.9762], ["H", "2i", 0.3285, 0.3077, -0.0096], ["H", "2i", 0.3481, 0.0424, 0.2418], ["H", "2i", 0.3878, 0.2869, 0.2152], ["H", "2i", 0.416, 0.3784, 0.8342], ["H", "2i", 0.3866, 0.591, 0.2584], ["O", "2i", 0.0756, 0.1131, 0.3971], ["Br", "2i", 0.1325, 0.6087, 0.1765], ["Br", "2i", 0.4716, 0.0832, 0.8464]], "relaxed_in": "r²SCAN+rVV10", "starting_structure": "a measured one from the Crystallography Open Database"}, "values": {"r²SCAN_gap_without_the_coupling_eV": 2.6, "r²SCAN_gap_with_the_coupling_eV": 2.6, "valence_top_at": "zone-boundary point k = (0, 0.5, 0)", "conduction_bottom_at": "zone-boundary point k = (0, 0.5, 0)", "valence_spin_splitting_meV": 0, "valence_spin_splitting_coefficient_α_eV_Å": 0, "conduction_spin_splitting_meV": 0, "conduction_spin_splitting_coefficient_α_eV_Å": 0}, "ground_state": {"method": "r²SCAN+rVV10", "program": "dft", "energy_above_hull_meV_per_atom": 199, "magnetic_order": "none"}, "notes_on_the_results": {"notes": ["Without the coupling, neither edge is a threefold level that lies clear of the other bands, so no split-off energy is given.", "The remaining notes are on the crystal's structure and ground state.", "Its volume ends 6% smaller than in the measured structure from which it began. The calculation leaves out thermal and zero-point expansion."]}, "run_times": {"this_property": ["r²SCAN single point, 2 runs (80 atoms): 22 s (18 k-points) and 39 s (48 k-points) on 16 vCPUs (Intel Xeon).", "r²SCAN single point with band energies, 2 runs (80 atoms, 18 k-points): 25 s (bands at 84 k-points) and 47 s (bands at 32 k-points) on 16 vCPUs.", "r²SCAN+SOC single point with band energies (80 atoms, 18 k-points, with a search for the band edges over many further k-points): 26 s on 16 vCPUs (AMD EPYC).", "Together these used 42 vCPU-minutes."]}}